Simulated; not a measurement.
{"formula": "Li8N2Te", "space_group": "I4_1md", "property": "effective masses", "method": {"name": "r²SCAN without spin–orbit coupling or phonons, as the bare bands' conductivity masses, averaged over each edge's carriers at 300 K", "program": "The DFT code and BoltzTraP2 26.3.1", "known_error": "In our tests against HSE06 with spin–orbit coupling, r²SCAN's mean masses were 8% off for the electrons of 12 semiconductors and 13% off for the holes of nine, which were mostly too light."}, "notes": ["A carrier's mass is the harmonic mean over directions.", "The distance to the next band is the least at one k-point, among the states within 0.1 eV of the edge.", "Spin–orbit coupling on its heavy atoms can change the masses markedly.", "Coordinates of k are in the reciprocal axes of the conventional cell.", "The remaining notes are on the crystal's structure and ground state.", "The gap in r²SCAN is typically 20 to 30% too narrow, by our tests."], "structure": {"cell": {"a": 7.167, "c": 10.191}, "sites": [["Li", "4a", 0, 0, 0], ["Li", "4a", 0, 0, 0.4178], ["Li", "8b", 0, 0.1542, 0.1845], ["Li", "16c", 0.1861, 0.2456, 0.5476], ["N", "8b", 0, 0.269, 0.3759], ["Te", "4a", 0, 0, 0.7296]], "relaxed_in": "r²SCAN", "starting_structure": "a calculated one from the Materials Project"}, "values": {"electron_mass_mₑ": 0.54, "electron_masses_by_direction_mₑ": {"in the ab plane": 0.42, "along c": 1.2}, "electron_density_of_states_mass_mₑ": 2.4, "effective_density_of_conduction_states_at_300_K_per_cm3": 9.6e+19, "conduction_bottom_at": "zone-boundary point k = (0.5, 0, 0.5)", "distance_to_the_next_conduction_band_eV": 0.46, "hole_mass_mₑ": 3.0, "hole_masses_by_direction_mₑ": {"in the ab plane": 3.1, "along c": 2.7}, "hole_density_of_states_mass_mₑ": 3.9, "effective_density_of_valence_states_at_300_K_per_cm3": 1.9e+20, "valence_top_at": "Γ", "distance_to_the_next_valence_band_eV": 0.0}, "ground_state": {"method": "r²SCAN", "program": "dft", "energy_above_hull_meV_per_atom": 0, "magnetic_order": "none"}, "run_times": {"this_property": ["r²SCAN single point with band energies (22 atoms, 75 k-points, bands at 27 k-points): 20 s on 4 vCPUs (AMD EPYC).", "r²SCAN single point with band energies, 5 runs (22 atoms, 75 k-points): from 14 s (bands at 259 k-points) to 23 s (bands at 320 k-points) on 16 vCPUs (AMD EPYC), summing to 90 s.", "BoltzTraP2, band interpolation and Boltzmann transport (22 atoms, 5 bands, 667 irreducible k-points): 15 s on 4 vCPUs (AMD EPYC).", "Together these used 26 vCPU-minutes."]}}